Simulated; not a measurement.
{"formula": "SrBi2O6", "space_group": "P-31m", "property": "point defect", "of": {"defect": "Li on Sr's site"}, "method": {"name": "HSE06 supercell at one k-point, with the atoms held where r²SCAN left them after a search in PBEsol, and corrected for its size", "program": "VASP 6.6.1, with our DFT code for the band gap and the permittivities, and pydefect 0.10.1 for the correction", "known_error": "Only two deep acceptors' levels were checked, which were 0.06 and 0.13 eV deeper than measured."}, "notes": ["Charges from +3 to −1 were calculated, in a supercell of 54 atoms whose images lie 9.6 Å apart. There, at one mean-value k-point, away from Γ, VASP relaxed 16 defect structures with PBEsol, and then, with r²SCAN, the best at each charge that the defect held. A relaxation stops, often at its first step in the second functional, once it is predicted to gain under 4 meV more in the first or 8 meV in the second, and that gain is counted. One that runs out of steps may have up to 50 meV left. The size correction (after Kumagai and Oba) uses a static permittivity of 7.7 to 12.4 by axis.", "The remaining notes are on the crystal's structure and ground state.", "The gap in r²SCAN is typically 20 to 30% too narrow, by our tests."], "caution": "Some of these results are doubtful; see the notes after them.", "values": {"stable_charges": null, "transition_levels": null}, "structure": {"cell": {"a": 5.571, "c": 5.369}, "sites": [["Sr", "1a", 0, 0, 0], ["Bi", "2d", "1/3", "2/3", 0.5], ["O", "6k", 0.3706, 0, 0.2831]], "relaxed_in": "r²SCAN", "starting_structure": "a measured one from the Crystallography Open Database"}, "ground_state": {"method": "r²SCAN", "program": "our DFT code", "energy_above_hull_meV_per_atom": 21, "magnetic_order": "none"}, "notes_on_the_results": {"notes": ["VASP then ran HSE06 on six of the defect's structures and on the perfect cell, with the atoms held. Those are the states that were stable in r²SCAN or might become so, and the hybrid hasn't tested any other charge. The valence-band top is the perfect cell's highest level, moved by r²SCAN's step from its k-point to the true top, and the gap of 2.8 eV is HSE06's by our DFT code. These values leave out spin–orbit coupling, which widens the ground state's gap by 0.04 eV.", "Its levels in HSE06 aren't settled, since not every run finished soundly.", "Counting from the valence-band top, the study from r²SCAN's energies, in the same gap, has (+3/−1) at 1.25 eV.", "These further numbers aren't settled. By HSE06's own states, at +3, +2, +1, 0 and −1, the metastable (0/−1) lies 1.17 eV above the valence-band top, and (+3/−1) lies 1.36 eV above the valence-band top.", "Places off the site weren't searched at a charge of −1, and so small an ion may lie lower at one.", "The remaining notes are on the crystal's structure and ground state.", "Learned potentials relaxed some other structures of this formula and put them higher, and DFT didn't calculate them, so one may still be lower."]}, "run_times": {"this_property": ["Our DFT code, r²SCAN single point (9 atoms, 80 k-points): 3 s on 4 vCPUs (AMD EPYC 9R45).", "Our DFT code, HSE06 single point with band energies (9 atoms, 80 k-points, bands at 1 k-point): 21 s on 16 vCPUs (AMD EPYC).", "Our DFT code, r²SCAN single point with band energies (9 atoms, 150 k-points, bands at 4 k-points): 7 s on 4 vCPUs (AMD EPYC).", "Our DFT code, r²SCAN DFPT Γ-point phonons, permittivity and Born charges with their ground state (9 atoms, 5×5×5 k-mesh, further k-points of its own for the field's response): 19 s on 16 vCPUs (AMD EPYC).", "pydefect, finite-size charge corrections, 25 runs: 1 to 3 s each on 4 vCPUs, summing to 55 s.", "Its runs, timed or not, include those on the perfect crystal, and the semilocal search for the defect's structures."]}}